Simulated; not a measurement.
{"material": "amorphous SiO₂/largely crystalline HfO₂ with an oxide layer of 75% Ge and 25% Ba", "family": "dipole layers between amorphous silica and largely crystalline hafnia", "design": {"dopant": "Ba", "codopant": "Ge", "share": 75}, "added_cations_1e14_per_cm2": {"Ba": 1.81, "Ge": 5.44}, "method": "Learned potentials made this structure. NEP89 quenched the two films, and PET-MAD relaxed them, and then, with every mass set to 25 u, melted the middle of the stack at 5000 K, held it at 3200 K for 4.5 ps, cooled it to 1400 K in 9 ps and then to 100 K, and relaxed it. r²SCAN at 500 eV (PAW, Γ point, dipole correction) then relaxed it for up to 12 steps, towards 0.12 eV/Å. Atoms tagged 0 stayed where the potentials put them, and those tagged 2 moved as one body. The undoped stacks' and crystalline oxides' values were calculated beforehand in the DFT code, with the same PAW files. A threshold shift is the vacuum step of a blank, which is the same stack with a layer of HfO₂, less this stack's.", "check_against_measurements": "This method missed its check: for six elements, differences between mean shifts were 0.32 V off, where 0.25 was allowed and predicting no change gives 0.44. That supports a large change's direction, and not its size. The other quantities are unchecked. No measured shift was compared for Ba. No measured shift was compared for Ge.", "limits": "There is no silicon channel, gate metal or fixed charge, and the layer was put at the interface by hand. The potentials have no explicit long-range electrostatics. PET-MAD's energies favour large dipoles more than r²SCAN's do, so it probably exaggerates differences between layers. The slab's free faces can set its gap. The melt's height is fixed by an assumed volume for each oxide, which the added thickness mostly repeats.", "note": "This is one small glass. Its step scatters from glass to glass by 0.6 to 1.2 V, depending on the layer, so only the mean of many is a prediction. A state's shares are as the DFT code divides it among the atoms, and another division would give other shares.", "zero_of_the_shifts": "The blank only adds HfO₂ to HfO₂, which should shift nothing, yet its vacuum step lies 0.26 ± 0.05 V from that of the stack with no layer, for an unknown cause. So the zero of these shifts is unsure by about that much, and those from the blank were mostly more negative than the measured ones.", "threshold_shift_of_all_cells_V": {"mean": -0.513, "standard_error": 0.077, "cells": 126, "mean_from_the_stack_with_no_layer": -0.243}, "r2SCAN": {"vacuum_step_hafnia_less_silica_eV": -1.429, "slab_gap_eV": 3.83, "highest_filled_state_shares": {"O": 0.94, "Si": 0.04, "Hf": 0.0, "Ge": 0.0, "Ba": 0.01}, "lowest_empty_state_shares": {"O": 0.61, "Si": 0.01, "Hf": 0.1, "Ge": 0.26, "Ba": 0.02}, "threshold_shift_V": -0.266, "largest_force_left_eV_per_angstrom": 0.077, "dopants": {"Ba": {"effective_coordination_number": 4.18, "oxygen_bond_angstrom": 2.686, "share_of_its_oxygens_on_Si": 0.44, "share_of_its_oxygens_on_Hf": 0.44}, "Ge": {"effective_coordination_number": 4.28, "oxygen_bond_angstrom": 1.778, "share_of_its_oxygens_on_Si": 0.39, "share_of_its_oxygens_on_Hf": 0.57}}, "Si_O_Si_bridges": 41, "oxygens_on_one_Si": 14, "O_O_bonds": 0}, "structure_from_the_learned_potentials": {"cell_angstrom": [10.5, 10.5, 29.0], "elements": "O O O O O Si Si O O O O O O O Si O O Si O O O Si Si Si Si O O Si O O O Si O Si O O O O O O O Si O O O Si O Si O O Si Si O O Si O Si O O Si Si O O O Si O Si O O Si O Si O O O O Hf Hf O Hf Hf O O O O O O O O Hf O O Hf Hf O Hf O Hf Hf O O O Hf O Hf Hf O Hf O Hf O O O O Hf O Hf Hf O Hf O Hf O Hf O O O O O O O O O O O O O O O Hf Hf Hf O O O Ge Ge O Ge O O O O O O O O Ge Ge Ba O Ge Ba O O O", "tags": "0001000011000001111000010111010011111001001001101011111011010011100111102112122122111112222121222111112112221121221212221112111222121122212121121111111111111111111111", "positions_angstrom": [[8.595, 2.858, 5.052], [7.49, 2.323, 7.362], [4.572, 2.184, 7.646], [5.965, 8.432, 12.595], [8.938, 7.068, 8.303], [7.246, 3.088, 5.953], [4.482, 1.883, 6.057], [7.182, 4.684, 6.236], [2.426, 4.092, 13.844], [2.689, 1.305, 9.102], [0.291, 10.341, 7.716], [3.583, 8.041, 5.6], [9.866, 8.601, 6.01], [5.073, 6.066, 6.164], [10.054, 2.414, 5.654], [10.146, 4.782, 11.349], [0.673, 5.9, 16.036], [3.822, 2.56, 9.065], [3.399, 4.149, 9.421], [5.875, 2.416, 5.373], [7.478, 7.368, 6.202], [3.532, 6.531, 6.204], [8.811, 2.454, 8.284], [7.058, 9.056, 11.54], [6.568, 6.095, 6.739], [8.747, 3.657, 9.352], [3.414, 2.199, 15.74], [1.426, 7.247, 15.472], [2.935, 6.519, 7.725], [2.142, 5.411, 11.562], [10.207, 0.818, 5.316], [3.209, 9.513, 6.188], [4.652, 7.854, 14.925], [0.601, 8.93, 10.937], [0.527, 9.715, 12.359], [7.396, 1.466, 13.656], [9.001, 1.137, 9.188], [2.65, 5.409, 5.39], [6.499, 6.269, 8.36], [4.932, 2.144, 10.216], [4.184, 0.282, 5.812], [2.167, 3.931, 5.931], [1.021, 5.815, 9.347], [8.343, 9.506, 7.829], [10.048, 2.59, 7.264], [7.658, 6.837, 9.359], [1.254, 3.22, 16.314], [9.527, 10.202, 8.726], [7.207, 8.141, 10.207], [0.786, 3.398, 5.228], [5.385, 7.241, 13.548], [5.796, 1.632, 13.773], [1.895, 9.322, 10.08], [4.267, 10.112, 10.208], [0.749, 5.861, 10.938], [2.064, 4.099, 7.566], [2.974, 10.171, 9.213], [4.865, 1.01, 12.579], [1.741, 9.798, 5.592], [8.675, 4.379, 10.794], [8.673, 8.107, 7.034], [3.147, 9.31, 7.79], [0.402, 7.378, 11.312], [8.421, 9.269, 12.388], [9.558, 10.315, 12.897], [3.262, 2.797, 5.527], [2.335, 5.307, 8.636], [6.628, 0.039, 11.015], [9.612, 1.306, 12.212], [5.165, 0.729, 10.981], [9.841, 9.341, 10.026], [0.245, 10.005, 6.126], [3.986, 2.751, 23.881], [2.579, 2.596, 19.854], [3.946, 5.094, 15.807], [1.545, 2.75, 23.942], [8.957, 1.25, 19.803], [2.694, 4.5, 23.516], [9.194, 8.0, 21.927], [1.074, 2.512, 18.39], [0.106, 6.249, 22.417], [9.235, 9.755, 23.878], [5.198, 6.466, 20.284], [1.784, 4.465, 18.48], [6.468, 6.151, 13.956], [4.997, 9.788, 20.277], [1.97, 6.935, 13.988], [9.234, 2.754, 23.88], [6.793, 2.752, 23.935], [2.693, 1.0, 23.515], [6.474, 1.002, 22.117], [5.09, 2.526, 20.324], [7.94, 4.501, 23.509], [3.422, 4.503, 19.828], [1.545, 9.748, 23.94], [0.108, 2.752, 22.412], [9.197, 1.008, 21.924], [6.212, 4.678, 15.275], [3.751, 0.896, 19.763], [7.957, 6.254, 20.22], [4.812, 4.417, 18.555], [2.409, 9.562, 19.935], [2.694, 7.998, 23.518], [9.621, 10.488, 14.472], [1.091, 6.34, 18.259], [5.356, 6.252, 22.407], [6.47, 4.502, 22.118], [7.941, 8.001, 23.51], [10.094, 9.793, 20.282], [6.361, 2.849, 18.783], [3.946, 1.002, 21.93], [0.376, 8.317, 18.409], [6.794, 6.252, 23.933], [3.987, 9.754, 23.887], [9.221, 7.785, 19.792], [3.945, 8.006, 21.931], [3.908, 8.082, 19.856], [7.943, 1.002, 23.507], [1.222, 1.001, 22.126], [0.109, 9.749, 22.411], [0.039, 6.224, 20.248], [9.037, 4.554, 19.679], [2.592, 7.213, 16.723], [5.356, 2.752, 22.409], [5.987, 6.202, 16.676], [9.693, 5.728, 18.025], [10.436, 2.735, 20.199], [1.22, 4.502, 22.13], [1.547, 6.249, 23.948], [3.99, 6.252, 23.884], [7.48, 1.043, 18.527], [6.795, 9.752, 23.935], [4.77, 7.823, 18.021], [5.467, 3.174, 14.075], [9.191, 4.508, 21.925], [3.943, 4.506, 21.928], [9.235, 6.251, 23.889], [7.35, 4.612, 18.473], [1.222, 7.996, 22.129], [9.826, 4.306, 16.203], [5.356, 9.753, 22.412], [6.51, 6.437, 18.704], [9.654, 3.205, 17.888], [6.472, 8.003, 22.119], [10.258, 0.68, 18.242], [4.378, 6.968, 16.462], [2.732, 3.822, 15.544], [8.066, 4.759, 15.648], [0.951, 9.94, 18.918], [9.738, 3.13, 14.46], [4.828, 1.232, 18.05], [2.648, 6.496, 19.625], [7.862, 2.906, 20.212], [7.915, 5.766, 10.522], [0.753, 8.651, 15.576], [2.157, 0.69, 18.184], [4.28, 6.401, 12.694], [2.789, 5.657, 13.127], [4.955, 1.74, 16.397], [8.135, 9.957, 16.453], [6.163, 2.962, 16.648], [8.763, 2.499, 13.184], [1.668, 0.253, 14.713], [7.996, 3.561, 12.002], [7.762, 8.088, 18.465], [5.501, 0.652, 15.132]]}, "structure_after_r2SCAN": {"cell_angstrom": [10.5, 10.5, 29.0], "elements": "O O O O O Si Si O O O O O O O Si O O Si O O O Si Si Si Si O O Si O O O Si O Si O O O O O O O Si O O O Si O Si O O Si Si O O Si O Si O O Si Si O O O Si O Si O O Si O Si O O O O Hf Hf O Hf Hf O O O O O O O O Hf O O Hf Hf O Hf O Hf Hf O O O Hf O Hf Hf O Hf O Hf O O O O Hf O Hf Hf O Hf O Hf O Hf O O O O O O O O O O O O O O O Hf Hf Hf O O O Ge Ge O Ge O O O O O O O O Ge Ge Ba O Ge Ba O O O", "tags": "0001000011000001111000010111010011111001001001101011111011010011100111102112122122111112222121222111112112221121221212221112111222121122212121121111111111111111111111", "positions_angstrom": [[8.595, 2.858, 5.052], [7.49, 2.323, 7.362], [4.572, 2.184, 7.646], [5.986, 8.555, 12.524], [8.938, 7.068, 8.303], [7.246, 3.088, 5.953], [4.482, 1.883, 6.057], [7.182, 4.684, 6.236], [2.545, 4.266, 13.84], [2.698, 1.312, 9.106], [0.291, 10.341, 7.716], [3.583, 8.041, 5.6], [9.866, 8.601, 6.01], [5.073, 6.066, 6.164], [10.054, 2.414, 5.654], [10.208, 4.779, 11.338], [0.803, 6.146, 15.951], [3.822, 2.572, 9.057], [3.395, 4.159, 9.42], [5.875, 2.416, 5.373], [7.478, 7.368, 6.202], [3.532, 6.531, 6.204], [8.811, 2.454, 8.284], [7.09, 9.105, 11.457], [6.568, 6.095, 6.739], [8.764, 3.651, 9.364], [3.524, 2.416, 15.866], [1.643, 7.479, 15.431], [2.935, 6.519, 7.725], [2.196, 5.503, 11.536], [10.207, 0.818, 5.316], [3.209, 9.513, 6.188], [4.848, 7.941, 14.876], [0.628, 8.944, 10.947], [0.549, 9.688, 12.383], [7.46, 1.536, 13.692], [9.001, 1.136, 9.184], [2.65, 5.409, 5.39], [6.499, 6.269, 8.36], [4.96, 2.18, 10.178], [4.184, 0.282, 5.812], [2.167, 3.931, 5.931], [1.017, 5.819, 9.33], [8.343, 9.506, 7.829], [10.048, 2.59, 7.264], [7.668, 6.822, 9.355], [1.377, 3.415, 16.238], [9.527, 10.202, 8.726], [7.208, 8.142, 10.164], [0.786, 3.398, 5.228], [5.488, 7.333, 13.465], [5.86, 1.725, 13.721], [1.935, 9.334, 10.104], [4.316, 10.141, 10.182], [0.779, 5.887, 10.925], [2.064, 4.099, 7.566], [2.999, 10.179, 9.216], [4.976, 1.078, 12.519], [1.741, 9.798, 5.592], [8.729, 4.381, 10.805], [8.673, 8.107, 7.034], [3.147, 9.31, 7.79], [0.398, 7.389, 11.293], [8.453, 9.258, 12.302], [9.575, 10.248, 12.914], [3.262, 2.797, 5.527], [2.335, 5.307, 8.636], [6.701, 0.09, 10.91], [9.692, 1.267, 12.292], [5.231, 0.767, 10.924], [9.878, 9.354, 10.018], [0.245, 10.005, 6.126], [4.209, 2.869, 23.795], [2.828, 2.753, 19.782], [4.169, 5.22, 15.77], [1.768, 2.868, 23.856], [9.213, 1.36, 19.692], [2.917, 4.618, 23.43], [9.417, 8.117, 21.841], [1.332, 2.659, 18.332], [0.329, 6.367, 22.331], [9.458, 9.873, 23.792], [5.405, 6.564, 20.22], [2.114, 4.598, 18.331], [6.598, 6.248, 13.821], [5.218, 9.906, 20.186], [2.125, 7.127, 13.932], [9.457, 2.872, 23.794], [7.016, 2.87, 23.849], [2.916, 1.117, 23.429], [6.697, 1.12, 22.03], [5.323, 2.667, 20.229], [8.163, 4.619, 23.423], [3.697, 4.653, 19.741], [1.768, 9.866, 23.854], [0.33, 2.869, 22.325], [9.42, 1.126, 21.838], [6.431, 4.78, 15.145], [3.971, 1.023, 19.686], [8.162, 6.336, 20.119], [5.124, 4.616, 18.493], [2.637, 9.66, 19.823], [2.916, 8.116, 23.431], [9.53, 10.342, 14.494], [1.335, 6.461, 18.186], [5.578, 6.37, 22.321], [6.693, 4.62, 22.032], [8.164, 8.119, 23.423], [10.322, 9.915, 20.182], [6.619, 2.941, 18.698], [4.169, 1.12, 21.844], [0.601, 8.412, 18.345], [7.017, 6.37, 23.847], [4.21, 9.872, 23.801], [9.416, 7.886, 19.692], [4.168, 8.124, 21.844], [4.137, 8.195, 19.777], [8.166, 1.12, 23.421], [1.445, 1.119, 22.04], [0.332, 9.867, 22.325], [0.246, 6.329, 20.156], [9.273, 4.65, 19.606], [2.808, 7.28, 16.678], [5.579, 2.869, 22.322], [6.256, 6.294, 16.555], [9.924, 5.828, 17.942], [10.689, 2.854, 20.124], [1.443, 4.62, 22.044], [1.77, 6.367, 23.862], [4.212, 6.37, 23.798], [7.718, 1.143, 18.451], [7.017, 9.87, 23.849], [5.004, 7.878, 17.944], [5.527, 3.266, 14.033], [9.414, 4.626, 21.839], [4.166, 4.624, 21.841], [9.458, 6.369, 23.803], [7.637, 4.682, 18.329], [1.445, 8.114, 22.042], [10.005, 4.477, 16.192], [5.578, 9.87, 22.326], [6.705, 6.453, 18.62], [9.878, 3.32, 17.855], [6.694, 8.121, 22.032], [10.519, 0.816, 18.14], [4.598, 7.027, 16.39], [2.889, 4.022, 15.528], [8.316, 4.796, 15.361], [1.175, 10.049, 18.806], [9.942, 3.0, 14.506], [5.076, 1.354, 17.987], [2.864, 6.618, 19.575], [8.099, 3.006, 20.13], [7.955, 5.761, 10.521], [1.135, 8.942, 15.596], [2.401, 0.842, 18.137], [4.384, 6.491, 12.619], [2.875, 5.816, 13.073], [5.104, 1.914, 16.343], [7.901, 9.944, 16.387], [6.38, 3.078, 16.554], [8.876, 2.501, 13.234], [1.416, 0.746, 14.795], [8.104, 3.567, 12.049], [7.946, 8.162, 18.392], [5.508, 0.774, 15.08]]}, "run_times": ["melt and quench of 2 cells with the learned potential PET-MAD, 64 runs (166 atoms): 2,185 to 6,612 s each on 4 vCPUs (AMD EPYC, Intel Xeon).", "r²SCAN relaxation, 128 runs (166 atoms): 106 to 1,053 s each on 16 vCPUs (AMD EPYC, Intel Xeon).", "HSE06 single point, 4 runs (166 atoms): 388 to 528 s each on 16 vCPUs (AMD EPYC)."]}